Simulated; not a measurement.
{"formula": "LiBaPaSe3", "space_group": "P2_1/m", "property": "magnetic ground state among collinear orders", "method": {"name": "r²SCAN+rVV10", "program": "dft", "known_error": "On compounds of Ce, Yb and the actinides in our tests, it told rightly whether a magnet has a net moment or is an antiferromagnet in 29 of 41, and gave moments to 30 of 43 that have no magnetic order. Its competing phases and elements may have used any of our builds. Put on one zero, their energies agreed within 0.13 meV per atom in nine of ten, but about one magnetic run in fifty ended in another state."}, "notes": ["The moments are spins alone, and a site's is that within a sphere whose radius is about 0.4 of its atom's shortest bond.", "The values with spin–orbit coupling rest on a further run, with no atom moved and the spins started along c. All the others leave it out.", "The polarisation is averaged over about 0.1 eV.", "Few compounds of Pa have been made, so a missing competing phase is likelier than usual.", "A partly filled 5f shell has several states in r²SCAN, and a calculation can end in one that is up to 0.1 eV per atom above the lowest, with another gap and another ranking of the magnetic orders.", "The moments on protactinium are the spins alone, without the orbital moment, which opposes the spin and is usually as large or larger. The real moments on protactinium, and their order, may be quite different, or they may vanish.", "r²SCAN+rVV10 can give a metal moments that are too large, or that the real one lacks, and can choose the wrong order."], "caution": "Some of these results are doubtful; see the notes after them.", "structure": {"cell": {"a": 8.926, "b": 4.173, "c": 9.255, "beta": 107.28}, "sites": [["Li", "2e", 0.0854, 0.25, 0.0952], ["Ba", "2e", 0.1883, 0.25, 0.7468], ["Pa", "2e", 0.6508, 0.25, 0.6393], ["Se", "2e", 0.1188, 0.25, 0.3728], ["Se", "2e", 0.5571, 0.25, 0.3094], ["Se", "2e", 0.7921, 0.25, 0.9671]], "relaxed_in": "r²SCAN+rVV10", "starting_structure": "a calculated one from the Alexandria database"}, "values": {"magnetic_order": "ferromagnetic", "kind_of_order_is_decided_in_this_method": false, "net_moment_μB_per_formula_unit": 1.88, "magnetisation_T": 0.13, "site_moments_μB": {"Pa": 1.28}, "spin_polarisation_at_fermi_level_percent": 35, "with_spin_orbit": {"sizes_of_spin_moments_μB": {"Pa": 1.21}, "net_spin_moment_μB_per_formula_unit": 1.86}, "without_it_on_the_same_k_points": {"sizes_of_spin_moments_μB": {"Pa": 1.29}, "net_spin_moment_μB_per_formula_unit": 1.91}, "list_of_orders": [{"order": "parallel spins", "energy_meV_per_magnetic_atom": 0}, {"order": "spins opposed in none of the Pa–Pa pairs at 3.76 Å, none at 7.71 Å and all at 7.94 Å", "energy_meV_per_magnetic_atom": 0.9}, {"order": "spins opposed in none of the Pa–Pa pairs at 3.76 Å, all at 7.71 Å and none at 7.94 Å", "energy_meV_per_magnetic_atom": 3.7}, {"order": "spins opposed in none of the Pa–Pa pairs at 3.76 Å, all at 7.71 Å and all at 7.94 Å", "energy_meV_per_magnetic_atom": 3.9}, {"order": "spins opposed in all of the Pa–Pa pairs at 3.76 Å, none at 7.71 Å and all at 7.94 Å", "energy_meV_per_magnetic_atom": 159}]}, "ground_state": {"method": "r²SCAN+rVV10", "program": "dft", "energy_above_hull_meV_per_atom": 37}, "notes_on_the_results": {"notes": ["By their coarse meshes of k-points, the list's energies can be several meV off.", "The magnetic order is undecided, since the lowest states are too close to rank with confidence. One of them has opposed spins and no net moment, and the values are for another.", "This is the lowest state found from 11 collinear starts. The list's distances and energies, per Pa, are from rougher runs with fewer k-points, on the structure relaxed from parallel spins. With the full k-points, and relaxed only where that promised a gain, the best other state lies 0.8 meV per Pa higher. The list leaves out further states, from +73 up.", "r²SCAN puts the filled 5f levels of protactinium too high and the empty ones too low, which can close a gap, and then makes its magnetic order and spin polarisation unreliable.", "Spin–orbit coupling takes the ground state's density of states at the Fermi level from 0.10 to 0.12 per eV per atom."]}}